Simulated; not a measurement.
{"formula": "Mg3AuZn", "space_group": "Imma", "property": "Mössbauer parameters", "of": {"nucleus": "197Au"}, "method": {"name": "r²SCAN", "program": "dft", "known_error": "Those of linear gold(I) were 11 to 38% too small, and those of square-planar gold(III) up to 1.9 mm/s off, most of all where the measured one is near zero."}, "notes": ["Spin–orbit coupling is left out, which can move the gradients at and beside Au. In our tests it moved some heavy elements' by next to nothing, and Bi's in Bi₂Se₃ by over half.", "The line was fitted to shifts from −1.47 to +2.45 mm/s, so one outside that range may be further off."], "structure": {"cell": {"a": 4.491, "b": 13.093, "c": 13.659}, "sites": [["Mg", "8h", 0, 0.1166, 0.0016], ["Mg", "8h", 0, 0.122, 0.6664], ["Mg", "8h", 0, 0.1242, 0.3407], ["Au", "8h", 0, 0.0038, 0.1689], ["Zn", "4e", 0, 0.25, 0.5065], ["Zn", "4e", 0, 0.25, 0.8455]], "relaxed_in": "r²SCAN", "starting_structure": "a calculated one from the Alexandria database"}, "values": {"sites": {"Au": {"isomer_shift_mm_per_s": null, "quadrupole_splitting_mm_per_s": -0.99, "Vzz_1e21_V_per_m2": -9.0, "asymmetry": 0.47, "Vzz_axis": "at 19° to its shortest bond (to Mg)"}}}, "ground_state": {"method": "r²SCAN", "program": "dft", "energy_above_hull_meV_per_atom": 101, "magnetic_order": "none"}, "notes_on_the_results": {"notes": ["The parameters are for atoms at rest. Velocities are for the γ ray of 77.3 keV. The splitting has the sign of eQVzz, for the ground level's tabulated quadrupole moment Q of +547 mb (Stone, IAEA, INDC(NDS)-0833, 2021).", "At Au the isomer shift comes out as +5.28 mm/s.", "By Löwdin's projections in the DFT code, Au's d orbitals hold 9.84 electrons, and dxy + dx²−y² − (dxz + dyz)/2 − dz² is 0.00, with z along the axis of Vzz. These counts move charge from anions to cations, so they compare only between sites with like neighbours, and to about 0.03 electron. A positive imbalance makes Vzz more positive, but uneven p orbitals, which aren't counted, often outweigh it.", "The isomer shift is against a source in Pt, from the density at the nucleus by a straight line that is fitted to the measured shifts of 12 sites. It misses those by nearly a fifth of their range, so the shift isn't given as a value."]}, "run_times": {"this_property": ["r²SCAN single point with electric field gradients (20 atoms, 576 k-points): 2.8 min on 4 vCPUs (Intel Xeon).", "r²SCAN single point with electric field gradients on a coarser k-mesh as a check (20 atoms, 216 k-points): 50 s on 4 vCPUs (Intel Xeon).", "r²SCAN single point (20 atoms, 216 k-points): 28 s on 16 vCPUs (Intel Xeon).", "Together these used 22 vCPU-minutes."]}}